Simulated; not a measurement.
{"formula": "Sb2O5", "space_group": "C2/c", "property": "dielectric response", "method": {"name": "r²SCAN perturbation theory, at 0 K", "program": "dft", "known_error": "In our tests against measurements, in r²SCAN, electronic permittivities of main-group and closed-shell compounds were typically 4% too high (65 crystals), and static ones under 20 were 4% off (85, mostly measured at room temperature)."}, "notes": ["In our tests on crystals that have gaps under 1.5 eV and no Pb or Bi, the electronic permittivity was up to 40% off.", "The indices and the reflectance, at normal incidence, hold well below the gap and above the vibrations, and the polarisability is by Clausius and Mossotti's relation. A single permittivity is a mean over directions, and the single index and the reflectance follow from the mean electronic permittivity. The principal indices are listed lowest first, and the birefringence is their spread.", "Tensors have x along a and y in the plane of a and b, and a Born tensor is that of the atom at its site's listed position, with a row for each direction of the field. An element's sites are numbered in the structure's order.", "The listed frequencies are harmonic, at Γ and transverse, with each degenerate set given once. Stability away from Γ wasn't calculated.", "The values leave out spin–orbit coupling.", "The remaining notes are on the crystal's structure and ground state.", "The gap in r²SCAN is typically 20 to 30% too narrow, by our tests."], "caution": "Some of these results are doubtful; see the notes after them.", "structure": {"cell": {"a": 12.697, "b": 4.807, "c": 5.447, "beta": 103.74}, "sites": [["Sb", "8f", 0.1381, 0.241, 0.2805], ["O", "4e", 0, 0.4191, 0.25], ["O", "8f", 0.1029, 0.0848, 0.951], ["O", "8f", 0.2026, 0.4209, 0.6234]], "relaxed_in": "r²SCAN", "starting_structure": "a measured one from the Crystallography Open Database"}, "values": {"static_permittivity": 13.2, "electronic_permittivity": 4.55, "ionic_permittivity": 8.66, "refractive_index": 2.13, "principal_refractive_indices": [2.117, 2.122, 2.163], "birefringence": 0.046, "reflectance_below_the_gap": 0.131, "electronic_polarisability_Å3_per_formula_unit": 10.5, "static_permittivity_tensor": [[14.4, 0, -1.3], [0, 12.9, 0], [-1.3, 0, 12.3]], "electronic_permittivity_tensor": [[4.52, 0, 0.04], [0, 4.48, 0], [0.04, 0, 4.67]], "born_charges_e": [{"site": "Sb", "mean": 5.1, "tensor": [[5.19, -0.21, -0.03], [0.54, 4.99, 0.25], [-0.04, -0.91, 5.11]]}, {"site": "O1", "mean": -1.93, "tensor": [[-3.21, 0, -0.2], [0, -1.29, 0], [-0.29, 0, -1.28]]}, {"site": "O2", "mean": -1.88, "tensor": [[-1.35, 0.23, 0.27], [0.21, -2.01, -0.79], [0.2, -0.87, -2.27]]}, {"site": "O3", "mean": -2.25, "tensor": [[-2.23, 0.67, -0.14], [0.67, -2.33, -0.73], [-0.01, -0.51, -2.2]]}], "infrared_active_frequencies_cm-1": [194, 199, 222, 233, 239, 271, 316, 338, 407, 446, 470, 486, 490, 517, 583, 774, 801, 862], "permittivity_that_each_adds": [1.29, 0.46, 1.79, 0.39, 0.49, 0.51, 0.37, 0.69, 0.49, 0.42, 0.02, 0.41, 0.09, 0.55, 0.13, 0.31, 0.14, 0.11], "other_optical_frequencies_cm-1": [118, 119, 141, 181, 221, 228, 281, 287, 326, 327, 420, 432, 450, 487, 495, 540, 584, 657, 734, 787, 859], "highest_polar_longitudinal_frequency_cm-1": 907}, "measured": ["Measured: refractive index 2 (at 589 nm).", "Measured on Sb2O5 (phase not stated): static permittivity 20 (anodic passive film on the metal)."], "ground_state": {"method": "r²SCAN", "program": "dft", "energy_above_hull_meV_per_atom": 0, "magnetic_order": "none"}, "notes_on_the_results": {"notes": ["The least direct gap is only 1.40 eV in r²SCAN, whose gaps are usually too narrow, so the electronic permittivity and the figures that follow from it may be too large. In our tests r²SCAN's ε∞ was 7% above measurement in GaAs, but 29% in Cu₂O, whose band edge has d states.", "Of the 8.66 that the ions add to the mean permittivity, 1.79 comes from the vibration at 222 cm⁻¹ (kinetic energy 77% O and 23% Sb) and 1.29 from that at 194 cm⁻¹ (93% O). The polar vibrations' mean frequency, weighted by what each adds and taken over inverse squares, is 263 cm⁻¹.", "The lowest optical vibration's kinetic energy is 89% Sb and 11% O, and the highest one's 97% O.", "The structure's symmetry forbids piezoelectricity."]}, "run_times": {"this_property": ["r²SCAN DFPT Γ-point phonons, permittivity and Born charges with their ground state (14 atoms, 162 k-points, 162-point k-mesh for the density and further k-points of its own for the field's response): 1.8 min on 16 vCPUs (AMD EPYC)."]}}